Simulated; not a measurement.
{"formula": "Rb2Tl2PdO6", "space_group": "C2/m", "property": "refractive index and optical absorption", "method": {"name": "r²SCAN by independent particles, moved to HSE06's gap, without excitons, local fields, phonons or spin–orbit coupling", "program": "dft", "known_error": "In our tests on 54 crystals with direct gaps over 1.2 eV, it missed the refractive index measured below the gap by 3% on average, while Abbe numbers were about a quarter too high, and absorption near the edge was often only half the measured."}, "notes": ["If p, d or f levels of Tl form a band edge, spin–orbit coupling mixes them, which can brighten a weak or forbidden transition, though not one that parity forbids.", "If this gap lies between the filled and the empty d levels of Pd, excitations within that shell can absorb light far below it.", "The onsets share the error of HSE06's gap. We have no test on such crystals, and in our tests on nine compounds of Pd, Pt or Ir without moments, none an oxide, fluoride or chloride, HSE06 missed the measured gap by 0.3 eV on average, either way.", "The remaining notes are on the crystal's structure and ground state.", "In our tests on compounds of Rh, Ir, Pd, Pt or Au with oxygen or a halogen, the gap in r²SCAN was typically 30 to 50% narrower than HSE06's, which may itself be too wide."], "values": {"refractive_index_at_long_wavelengths": 2.21, "electronic_permittivity": 4.9, "refractive_index_at_589_nm": 2.35, "refractive_index_at_589_nm_by_polarisation": {"perpendicular to the ab plane": 2.11, "along b": 2.45, "along a": 2.46}, "birefringence_at_long_wavelengths": 0.282, "birefringence_at_589_nm": 0.353, "abbe_number": 11, "onset_of_direct_absorption_at_1_per_μm_eV": 3.38, "onset_above_band_gap_eV": 0.5, "onset_of_direct_absorption_at_10_per_μm_eV": 3.55, "direct_absorption_at_589_nm_per_μm": 0, "efficiency_of_an_ideal_solar_cell_0.5_μm_thick_by_direct_absorption_percent": 1.7}, "structure": {"cell": {"a": 5.802, "b": 9.887, "c": 6.755, "beta": 106.86}, "sites": [["Rb", "4g", 0, 0.1696, 0], ["Tl", "4h", 0, 0.3348, 0.5], ["Pd", "2c", 0, 0, 0.5], ["O", "4i", 0.2365, 0, 0.3324], ["O", "8j", 0.2047, 0.149, 0.669]], "relaxed_in": "r²SCAN", "starting_structure": "a guess, made by putting other elements into another crystal's structure, and relaxing or resizing it with learned potentials"}, "ground_state": {"method": "r²SCAN", "program": "dft", "energy_above_hull_meV_per_atom": 0, "magnetic_order": "none"}, "notes_on_the_results": {"notes": ["Every transition is moved up by 0.91 eV, which makes the least direct gap 2.93 eV, as in HSE06. The band gap in HSE06 is 2.88 eV, and without phonons nothing is absorbed between the two.", "The transition across r²SCAN's least direct gap, at Γ, is forbidden or nearly so: its Kane energy 2|p|²/m is under 0.01 eV. The first transition at that point whose mean Kane energy is 1 eV or more lies 0.89 eV higher.", "Direct absorption that is under 1 per μm, but can still matter in a thick piece, begins at the least direct gap of 2.93 eV.", "The polarisations' onsets lie close together: their spread, from where one reaches 1 per μm to where all do, is 0.06 eV.", "Up to 10 eV, the mean ε₂, smoothed by 0.1 eV, has peaks of 9.0 at 4.5 eV, 8.2 at 5.6 eV, 2.6 at 6.8 eV and 2.5 at 8.1 eV.", "Sunlight (AM1.5G) offers 2.6 mA/cm² above the band gap of 2.88 eV, of which a film 500 nm thick on a mirror, with no reflection at its front, absorbs 0.7 by direct transitions. With only the radiative loss of a perfect absorber with that gap, a film's efficiency would be 1.7%."]}, "run_times": {"this_property": ["HSE06 single point with band energies (11 atoms, 48 k-points, bands at 5 k-points): 20 s on 16 vCPUs (Intel Xeon).", "r²SCAN single point with independent-particle optics (11 atoms, 100 k-points, 92 bands, k·p interpolation between the k-points): 56 s on 4 vCPUs (Intel Xeon).", "r²SCAN single point with independent-particle optics (11 atoms, 100 k-points, 1 k-point for the optics, 23 empty bands): 26 s on 4 vCPUs (Intel Xeon).", "Together these used 11 vCPU-minutes."]}}